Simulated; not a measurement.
{"formula": "TbTe", "space_group": "Fm-3m", "property": "relaxed structure and formation energy", "method": {"name": "r²SCAN+rVV10", "program": "our DFT code", "known_error": "On compounds with a large volume per atom in our tests, it missed measured formation enthalpies by 0.06 eV per atom and volumes by 1.7% on average. Its competing phases and elements may have used one too. Put on one zero, their energies agreed within 0.13 meV per atom in nine of ten, but about one magnetic run in fifty ended in another state."}, "notes": ["A learned potential took the relaxation's first steps, and DFT finished it. No distortion of lower symmetry was looked for, except any that an order of spins or orbitals brings, so the crystal may be unstable against one.", "The values with spin–orbit coupling rest on a further run, with no atom moved. All the others leave it out. In our tests on six compounds, our DFT code and VASP differed by 0.01 eV per atom on average in the coupling's effect on the formation energy. The coupling's change in the states at the Fermi level is from a coarse mesh of k-points, which in our tests left it up to 0.06 per eV per atom off.", "The hull is built from a list of measured and predicted phases of these elements, in the same method. Most of those were relaxed by a learned potential and then loosely by DFT, which in a few left the potential's cell as it was.", "The states at the Fermi level are averaged over about 0.1 eV.", "A real form can lie above another if it is made at high pressure or temperature. DFT can also misrank two forms, as r²SCAN puts rutile above anatase, and hcp Co above bcc.", "Tb is calculated as trivalent, with its 4f electrons held in the core, so their moment and levels are left out. Its PAW file is pslibrary's, regenerated with an added f projector that was set by agreement with VASP.", "Its values with spin–orbit coupling are our DFT code's without it, plus the changes that VASP finds in r²SCAN, since our DFT code can't add it with our PAW files that hold 4f electrons in the core."], "structure": {"cell": {"a": 6.136}, "sites": [["Tb", "4a", 0, 0, 0], ["Te", "4b", 0.5, 0.5, 0.5]], "relaxed_in": "r²SCAN+rVV10", "before_relaxation": {"source": "a measured one from the Crystallography Open Database", "space_group": "Fm-3m", "cell": {"a": 6.11}, "sites": [["Tb", "4a", 0, 0, 0], ["Te", "4b", 0.5, 0.5, 0.5]]}}, "values": {"formation_energy_eV_per_atom": -1.566, "energy_above_hull_meV_per_atom": 33, "band_gap_eV": 0.0, "states_at_fermi_level_per_eV_per_atom": 0.53, "unenhanced_sommerfeld_coefficient_mJ_per_K2_per_mol_of_atoms": 1.25, "density_g_per_cm3": 8.24, "volume_Å3_per_atom": 28.88, "magnetic_order_without_4f_moments": "none", "formation_energy_with_spin_orbit_eV_per_atom": -1.552, "band_gap_with_spin_orbit_eV": 0.0, "states_at_fermi_level_with_spin_orbit_per_eV_per_atom": 0.54, "dimensions_of_bonding": 3, "is_polar": false, "nearest_neighbours_Å": {"Tb–Te": 3.07}, "neighbours": {"Tb": "6 Te at 3.07 Å [TbTe₆ octahedron]", "Te": "6 Tb at 3.07 Å"}, "lowest_mixture_of_other_formulas": [{"formula": "Tb5Te6", "space_group": "C2/m", "share_of_atoms": 0.688, "formation_energy_eV_per_atom": -1.673, "structure_is_from": "Alexandria"}, {"formula": "Tb3Te2", "space_group": "Pnma", "share_of_atoms": 0.312, "formation_energy_eV_per_atom": -1.293, "structure_is_from": "Alexandria"}], "energy_above_that_mixture_meV_per_atom": -12}, "measured": ["Measured at an unlisted temperature: a = 6.110 Å (Inorganic Materials (USSR) 23, 1833, 1987; COD 1539731). The relaxed volume is 1.3% larger.", "The measured enthalpy of formation is −1.762 eV per atom, from 300 to 450 K, by electromotive force measurements, taken here to be of the form with space group Fm-3m (Imamaliyeva et al., Condensed Matter and Interphases, 2020). A value from equilibria is for the temperatures at which they were measured, unless it has been carried over to 298 K.", "The measured standard entropy is 55 ± 1.9 J/(K·mol of atoms), at 298 K, from electromotive forces of cells (Imamaliyeva et al., Condensed Matter and Interphases, 2020).", "A measured enthalpy of formation is usually for about 298 K, and from the elements in their standard states. It includes zero-point motion and the heat that the compound and its elements take up from 0 K, which a calculated formation energy leaves out.", "Measured: formation enthalpy -340 kJ/mol (powder, 298 K, EMF of concentration cells).", "Measured: volume 28.40 Å³/atom (diffraction).", "Measured: volume 28.89 Å³/atom (diffraction).", "Measured: volume 28.51 Å³/atom (diffraction)."], "notes_on_the_results": {"notes": ["The formation energy is relative to hcp Tb (with weak ferromagnetic 5d moments in r²SCAN+rVV10; another order or stacking of that metal may lie slightly lower) and trigonal Te.", "The crystal lies 33 meV per atom above another structure of this formula, one from OQMD in space group P6_3/mmc. That structure has a formation energy of −1.599 eV per atom and 29.0 Å³ per atom, and is listed with 8 atoms in its primitive cell. On its own mesh of k-points, that structure's gap is zero in r²SCAN+rVV10.", "The relaxed crystal is itself among the listed phases, one from the Materials Project, and the Materials Project or the COD lists a sample in its space group.", "Formation energies here have false steps from one lanthanide to the next. The energy above the hull mostly cancels these steps. These calculations overstate the lanthanides' contraction. In our r²SCAN tests against measured cells, insulators' volumes were typically 2% too large with Pr or Nd and 1 to 2% too small with Dy to Tm, against 0.5% too large with Y, La or Lu.", "No lower state came from starting with parallel spins.", "In r²SCAN+rVV10 the crystal came out without moments, but a metal with much Tb can have a lower state with weak 5d moments, as the element has. Its formation energy, and any height above the hull, would then be slightly too high."]}, "run_times": {"relaxation_and_ground_state": ["Our DFT code, r²SCAN+rVV10 single point, 4 runs (2 atoms): from 5 s (1,024 k-points, light settings) to 6 s (1,024 k-points, spin-polarised, light settings) on 4 vCPUs (AMD EPYC), summing to 23 s.", "Our DFT code, r²SCAN+rVV10 relaxation, 2 runs (2 atoms): 7 s (15×15×15 k-mesh, 2 steps) and 10 s (12×12×12 k-mesh, 4 steps) on 4 vCPUs (AMD EPYC).", "Our DFT code, r²SCAN+rVV10 single point with band energies (2 atoms, 9×9×9 k-mesh, bands at 132 k-points): 6 s on 4 vCPUs (AMD EPYC)."]}}